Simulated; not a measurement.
{"formula": "BaTiO3", "space_group": "P4mm", "property": "a dopant's or impurity's charge states, levels and formation energy", "of": {"defect": "Be on Ba's site"}, "series": ["Guests on Ba's site in BaTiO3 (P4mm)", "Be on Ba's site in different crystals"], "results": {"r²SCAN": {"method": {"name": "r²SCAN supercell at one k-point, searched from several starting structures in PBEsol, corrected for its size, and set against HSE06's band edges", "program": "VASP 6.6.1 for the supercells and the alignment of the band edges, and our DFT code for the host's permittivities, gap in HSE06 and competing phases, with our own scripts for the search, the relaxations and the size correction", "known_error": "As it's run here, against 16 measured levels of s and p elements on a site (12 in Si or Ge), this method was 0.09 eV off on average, or 7% of the gap (34% at worst), where guessing mid-gap is 31% off. That passed our mark. It gave no value for 2 more. The tests of the method as it's run here weren't blind: the calculation, and our rules for which values count, were refined after results on those cases had been seen, though nothing was fitted to them. Formation energies were checked only for 8 interstitial 3d metals in Si, and were 0.43 eV (16%) from measured ones on average, and mostly too low.", "formation_energies": "They are VASP's, and aren't shifted to our DFT code's, since no repeat in that code gave one. Only one of the host's elements is set by our DFT code's formation energy of the host. VASP's PAW files here are lighter, and on 247 binary compounds such files' formation energies differed from our DFT code's by 2% on average, but by up to 0.6 eV an ion in oxides."}, "values": {"stable_charges": null, "transition_levels": null, "formation_energy_with_fermi_level_at_valence_band_top_eV": null, "formation_energy_with_fermi_level_in_mid_gap_eV": null}}, "HSE06": {"method": {"name": "HSE06 supercell at one k-point, with the atoms relaxed from where r²SCAN left them after a search in PBEsol, and corrected for its size", "program": "Our DFT code, after the semilocal runs in VASP 6.6.1, with our own scripts for the search, the relaxations and the size correction", "known_error": "As it's run here, against 18 measured levels of s and p elements on a site (13 in Si or Ge), this method was 0.08 eV off on average, or 9% of the gap (36% at worst), and mostly too high, where guessing mid-gap is 32% off. That passed our mark. The tests of the method as it's run here weren't blind: the calculation, and our rules for which values count, were refined after results on those cases had been seen, though nothing was fitted to them."}, "values": {"stable_charges": null, "transition_levels": null}}, "DD-RSH-CAM": {"method": {"name": "DD-RSH-CAM supercell at one k-point, with the atoms relaxed from where r²SCAN left them after a search in PBEsol, and corrected for its size", "program": "Our DFT code, after the semilocal runs in VASP 6.6.1, with our own scripts for the search, the relaxations and the size correction", "known_error": "As it's run here, against 16 measured levels of s and p elements on a site (13 in Si or Ge), this method was 0.10 eV off on average, or 10% of the gap (42% at worst), and mostly too high, where guessing mid-gap is 31% off. That passed our mark. It gave no value for 2 more. The tests of the method as it's run here weren't blind: the calculation, and our rules for which values count, were refined after results on those cases had been seen, though nothing was fitted to them."}, "values": {"stable_charges": null, "transition_levels": null}}}, "agreement": "No functional gave this defect settled charges or levels, so there are none to compare.", "explaining_quantities": {"about": "These are for the first supercell, and the charges that came out stable, except those whose energy is only an estimate. Each functional relaxes from the last one's structure, and stops once it's predicted to gain under 8 meV more (16 in r²SCAN, after its first step), so distances may be a few hundredths of an Å off its own minimum, or still the last one's. One k-point can split bonds that should be equal, by as much as 6% for a soft centre in a narrow gap, and so a splitting of that size doesn't show a real distortion. A guest's move off its site may be false too. Orbitals are Kohn–Sham ones at the supercell's one k-point, which misses the band edges, and count from that functional's own valence-band top with no correction for the cell's charge, so they aren't transition levels. The nearest atoms needn't all be bonded.", "host_band_edges_on_r²SCAN's_structure_with_the_mean_potentials_aligned": {"r²SCAN": {"valence_band_top_eV": 0.0, "conduction_band_bottom_eV": 2.18}, "HSE06": {"valence_band_top_eV": -0.72, "conduction_band_bottom_eV": 2.58}}, "r²SCAN": {"moments_and_shares": "within VASP's atomic spheres", "nearest_atoms_of_the_replaced_atom_Å": {"O": [2.8, 2.8, 2.81, 2.81, 2.81, 2.81, 2.81, 2.81, 2.91, 2.91, 2.92, 2.92]}, "by_charge": {"+2": {"is_settled": false, "nearest_atoms_Å": {"O": [1.53, 1.54, 1.57, 2.45, 2.73, 3.19, 3.26, 3.41], "Ti": [2.53, 3.05, 3.07], "Ba": [2.95]}, "guest_off_its_site_Å": 1.46, "largest_move_of_a_host_atom_Å": 1.45, "the_cell's_moment_μB": 0, "highest_filled_orbital": {"eV": -0.42, "percent_on_the_guest": 0}, "lowest_empty_orbital": {"eV": 2.51, "percent_on_the_guest": 0}}, "0": {"is_settled": false, "nearest_atoms_Å": {"O": [1.72, 1.74, 1.74, 1.86, 3.28, 3.33, 3.37], "Ba": [2.76], "Ti": [2.85, 2.87, 2.9, 2.91]}, "guest_off_its_site_Å": 1.57, "largest_move_of_a_host_atom_Å": 0.31, "the_cell's_moment_μB": 0, "highest_filled_orbital": {"eV": -0.33, "percent_on_the_guest": 0}, "lowest_empty_orbital": {"eV": 2.54, "percent_on_the_guest": 0}}}}, "HSE06": {"moments_and_shares": "Hirshfeld's and Voronoi's, in our DFT code", "nearest_atoms_of_the_replaced_atom_Å": {"O": [2.78, 2.79, 2.79, 2.79, 2.81, 2.81, 2.82, 2.82, 2.93, 2.93, 2.93, 2.94]}, "by_charge": {"+2": {"is_settled": false, "nearest_atoms_Å": {"O": [1.53, 1.53, 1.56, 2.44, 2.81, 3.25, 3.3, 3.36], "Ti": [2.54, 3.05, 3.08], "Ba": [2.92]}, "guest_off_its_site_Å": 1.49, "largest_move_of_a_host_atom_Å": 1.48, "the_cell's_moment_μB": 0, "highest_filled_orbital": {"eV": -0.45, "percent_on_the_guest": 0}, "lowest_empty_orbital": {"eV": 3.78, "percent_on_the_guest": 0}}, "0": {"is_settled": false, "nearest_atoms_Å": {"O": [1.72, 1.73, 1.73, 1.87, 3.33, 3.37, 3.42], "Ba": [2.74], "Ti": [2.84, 2.86, 2.89, 2.91]}, "guest_off_its_site_Å": 1.6, "largest_move_of_a_host_atom_Å": 0.31, "the_cell's_moment_μB": 0, "highest_filled_orbital": {"eV": -0.35, "percent_on_the_guest": 0}, "lowest_empty_orbital": {"eV": 3.78, "percent_on_the_guest": 0}}}}, "DD-RSH-CAM": {"moments_and_shares": "Hirshfeld's and Voronoi's, in our DFT code", "nearest_atoms_of_the_replaced_atom_Å": {"O": [2.78, 2.79, 2.79, 2.79, 2.81, 2.81, 2.82, 2.82, 2.93, 2.93, 2.93, 2.94]}, "by_charge": {"+2": {"is_settled": false, "nearest_atoms_Å": {"O": [1.52, 1.52, 1.56, 2.43, 2.85, 3.27, 3.3, 3.34], "Ti": [2.54, 3.04, 3.09], "Ba": [2.9]}, "guest_off_its_site_Å": 1.5, "largest_move_of_a_host_atom_Å": 1.49, "the_cell's_moment_μB": 0, "highest_filled_orbital": {"eV": -0.43, "percent_on_the_guest": 0}, "lowest_empty_orbital": {"eV": 4.78, "percent_on_the_guest": 0}}, "0": {"is_settled": false, "nearest_atoms_Å": {"O": [1.7, 1.72, 1.72, 1.88, 3.33, 3.38, 3.44], "Ba": [2.74], "Ti": [2.83, 2.85, 2.89, 2.91]}, "guest_off_its_site_Å": 1.61, "largest_move_of_a_host_atom_Å": 0.32, "the_cell's_moment_μB": 0, "highest_filled_orbital": {"eV": -0.36, "percent_on_the_guest": 0}, "lowest_empty_orbital": {"eV": 4.77, "percent_on_the_guest": 0}}}}}, "structure": {"host": {"relaxed_in": "r²SCAN", "relaxed_by": "our DFT code", "cell": {"a": 3.972, "c": 4.113}, "sites": [["Ba", "1a", 0, 0, 0], ["Ti", "1b", 0.5, 0.5, 0.4818], ["O", "1b", 0.5, 0.5, 0.0394], ["O", "2c", 0.5, 0, 0.5223]], "starting_structure": "a measured one from the Crystallography Open Database"}, "defect_in_r²SCAN": {"supercell_vectors_Å": [[-3.972, -7.944, -4.113], [3.972, -7.944, 4.113], [-7.944, 3.972, 4.113]], "the_16_nearest_atoms_from_the_guest_by_charge_Å": {"+2, not settled": [["O", 1.41, 0.41, -0.43], ["O", -0.4, -1.41, -0.48], ["O", -1.06, 1.12, -0.28], ["O", -2.36, 0.43, -0.53], ["Ti", 1.71, -1.71, -0.75], ["O", 1.59, -1.64, 1.49], ["Ba", -0.4, 0.38, -2.9], ["Ti", -2.39, -1.73, -0.75], ["Ti", 1.8, 2.4, -0.66], ["O", 1.56, 2.39, 1.44], ["O", -2.42, -1.63, 1.45], ["O", 1.58, -1.58, -2.57], ["Ti", -2.59, 2.49, -0.73], ["O", 1.49, 2.33, -2.45], ["O", -2.47, 2.45, 1.48], ["Ba", -0.43, -3.57, 1.33]], "0, not settled": [["O", 0.05, -1.7, -0.3], ["O", 0.05, 1.71, -0.28], ["O", -1.72, 0.01, -0.29], ["O", 1.84, 0.01, -0.3], ["Ba", 0.06, 0.02, -2.76], ["Ti", -1.95, -2.0, -0.54], ["Ti", -1.97, 2.01, -0.54], ["Ti", 2.04, 1.99, -0.53], ["Ti", 2.07, -1.98, -0.54], ["O", -1.97, -2.01, 1.7], ["O", -1.98, 2.04, 1.73], ["O", 2.07, -2.02, 1.73], ["O", 2.08, 2.04, 1.73], ["O", -1.91, -1.95, -2.39], ["O", -1.91, 1.97, -2.39], ["O", 2.01, 1.97, -2.37]]}}}, "notes": {"on all the methods": ["By its imaginary polar vibration the perfect crystal would distort at 0 K, and these numbers are for the undistorted form.", "Charges from +2 to −2 were calculated, in a supercell of 60 atoms whose images lie 9.8 Å apart. There, at one mean-value k-point, away from Γ, VASP relaxed 27 defect structures with PBEsol, and then, with r²SCAN, the best at each charge that the defect held. A relaxation stops, often at its first step in the second functional, once it is predicted to gain under 4 meV more in the first or 8 meV in the second (16 after its first step), and that gain is counted. One that runs out of steps may have up to 50 meV left. The size correction (after Kumagai and Oba) uses a static permittivity taken as 21 to over 200 by axis. In our DFT code's perturbation theory with r²SCAN a polar vibration is imaginary, at 130i cm⁻¹, so the crystal has no static permittivity of its own, and that vibration is taken as real and very soft.", "No sure result came of the search for a distortion that traps a hole at a charge of 0, so a lower state at a charge of +1 may have been missed.", "An electron that might trap itself beside it wasn't sought.", "This Be has no valence electron left to give once the defect's charge is 0, so at +2 the further holes are on the host's atoms.", "Only the nearest neighbours are listed, so longer bonds may be left out.", "Every value leaves out spin–orbit coupling, which in r²SCAN hardly changes the host's gap.", "The host was relaxed with its symmetry kept. On a coarser k-mesh that both codes took, VASP's gap with the supercell's PAW files differs from our DFT code's in HSE06 by −0.095 eV (−2.9%), and in DD-RSH-CAM by −0.104 eV (−2.4%). The conduction-band bottom is set by our DFT code's gap, so depths below it from VASP's cells would change by as much against VASP's own.", "DD-RSH-CAM's share of exact exchange comes from the electronic permittivity in r²SCAN, and wasn't made self-consistent. Fitted to the screening in the random-phase approximation on r²SCAN's bands, its inverse range is 1.45 Å⁻¹.", "The search can miss a lower structure. In the quickest 59 settled defects of a random sample, twelve further random starting structures at each charge that they held lowered the least energy at some Fermi level by over 0.1 eV in 8, in r²SCAN's first supercell, and by up to 1.3 eV (26% of that gap). This record's search had no such random structures.", "To scale any error here, 0.1 eV is 3% of this crystal's gap in HSE06. The tests and other runs of ours that the methods' notes cite mostly used earlier builds of the programs."], "on r²SCAN": ["The band edges are HSE06's, by our DFT code, 3.3 eV apart, with the top placed by VASP. Aligned by the mean electrostatic potential, HSE06's valence-band top lies 0.73 eV below r²SCAN's, and its conduction-band bottom 0.40 eV above r²SCAN's, whose gap is 2.18 eV with the supercell's settings. Unless it is said below, a deep level stays put while those edges move, so its depth changes by that edge's shift.", "The defect's levels aren't settled, since no sure result came of the search for a distortion that traps a hole at the neutral defect.", "What follows is what came out all the same, and none of it is settled. As the Fermi level rises through the gap, the defect's charge goes from +2 to 0. (+2/0) isn't settled: at a charge of +1, its electron might trap itself in so polar a crystal, and no distortion that would trap it was calculated. Whatever that state's energy, the charges +2 and 0 cross 0.80 eV above the valence-band top and 2.51 eV below the conduction-band bottom. The charge of 0 may not be stable at all, since the state at a charge of +1 may lie lower.", "At a charge of 0, it has 4 O at 1.72 to 1.86 Å, where Ba had 12 O at 2.79 to 2.93 Å (of which 8 O are now 3.28 to 4.27 Å away), and lies 1.6 Å off the site. At a charge of +2, it has 5 O at 1.53 to 2.73 Å, where Ba had 12 O at 2.79 to 2.93 Å (of which 7 O are now 3.19 to 4.26 Å away), and lies 1.5 Å off the site, and one O atom has moved 1.4 Å towards the defect's site, and two O have formed a bond of 1.49 Å.", "Formation energy, not settled: 2.66 eV with the Fermi level in mid-gap (1.06 eV at the valence-band top and 2.66 eV at the conduction-band bottom), under the conditions of growth that favour the defect most, with chemical potentials, counted from the elements at 0 K, of −2.08 eV for Be and −3.01 eV for Ba, in equilibrium with solid BeO from the Materials Project and solid Ba₄Ti₁₃O₃₀ from the Materials Project.", "These further numbers aren't settled. At a charge of +1 the search for a trapped hole found one that is bound by 0.74 eV, but without the hole that structure relaxes in PBEsol to 0.25 eV below the counted one at 0. The distortion that traps the hole costs 0.70 eV, so that its light would peak at 1.87 eV. With a calculated band mass of 0.67 free-electron masses, a hydrogen-like model would bind the electron at a charge of +1 by under 0.01 eV.", "The chemical potentials rest on energies at 0 K in r²SCAN, by our DFT code, of the elements, the host and any competing phases, each relaxed within its symmetry and searched for lower magnetic states in small cells. Those phases were picked from lists of known and predicted crystals by earlier calculations and learned potentials' estimates, so one may have been missed. Unmeasured cells that seem to be only the host with a little of the guest weren't counted.", "The formation energy depends only on the difference between the two chemical potentials, and other pairs may give the same."], "on HSE06": ["The defect's levels aren't settled, since no sure result came of the search for a distortion that traps a hole at the neutral defect. What follows is what came out all the same, and none of it is settled.", "Our DFT code then relaxed the perfect cell and two of the defect's structures in HSE06, on the same lattice. The perfect cell's atoms moved by up to 0.03 Å, which gained 0.16 eV, and the defect's structures were given the same moves beforehand. The valence-band top and the gap of 3.35 eV are HSE06's by our DFT code for the crystal's own cell, whose atoms were relaxed likewise, but on a k-mesh and with its symmetry kept. That widened the gap by 0.04 eV.", "At each structure's end our DFT code searched for a lower electronic state, with the net spin free. The atoms were held in that search, so it can miss a state that is lower only once they have moved. For the states that count it found none more than 0.03 eV lower.", "As the Fermi level rises through the gap, the defect's charge goes from +2 to 0. (+2/0) isn't settled: at a charge of +1, its electron might trap itself in so polar a crystal, and no distortion that would trap it was calculated. Whatever that state's energy, the charges +2 and 0 cross 0.99 eV above the valence-band top and 2.36 eV below the conduction-band bottom. The charge of 0 may not be stable at all, since the state at a charge of +1 may lie lower.", "Counting from the valence-band top, the study from r²SCAN's energies, in HSE06's gap of 3.31 eV on r²SCAN's structure, has (+2/0) unsettled at 0.80 eV.", "At a charge of 0, it has 4 O at 1.72 to 1.87 Å, where Ba had 12 O at 2.78 to 2.94 Å (of which 8 O are now 3.33 to 4.31 Å away), and lies 1.6 Å off the site. At a charge of +2, it has 5 O at 1.53 to 2.81 Å, where Ba had 12 O at 2.78 to 2.94 Å (of which 7 O are now 3.25 to 4.29 Å away), and lies 1.5 Å off the site, and one O atom has moved 1.5 Å off its site, and two O have formed a bond of 1.45 Å.", "The defect's own relaxation in HSE06 gained 0.08 eV at +2 and 0.04 eV at 0."], "on DD-RSH-CAM": ["The defect's levels aren't settled, since no sure result came of the search for a distortion that traps a hole at the neutral defect. What follows is what came out all the same, and none of it is settled.", "Our DFT code then relaxed the perfect cell and two of the defect's structures in DD-RSH-CAM, on the same lattice. The perfect cell's atoms moved by up to 0.04 Å, which gained 0.24 eV, and the defect's structures were given the same moves beforehand. The valence-band top and the gap of 4.31 eV are DD-RSH-CAM's by our DFT code for the crystal's own cell, whose atoms were relaxed likewise, but on a k-mesh and with its symmetry kept. That widened the gap by 0.05 eV. DD-RSH-CAM's share of exact exchange falls from 100% at short range to 18% at long range, which is the inverse of the crystal's electronic permittivity, and is half way between at 0.3 Å. Where a band edge is made of d levels whose shell isn't full, DD-RSH-CAM's gap can be far too wide: by 1 to 3 eV in the monoxides from MnO to NiO (Liu et al., 2020, J. Phys.: Condens. Matter 32, 015502). In our tests it is 0.7 eV too wide in TiO₂, whose shell is empty, and in LiCoO₂, whose cobalt has no moment, it is 6.5 eV where HSE06 gives 4.2.", "At each structure's end our DFT code searched for a lower electronic state, with the net spin free. The atoms were held in that search, so it can miss a state that is lower only once they have moved. For the states that count it found none more than 0.03 eV lower.", "As the Fermi level rises through the gap, the defect's charge goes from +2 to 0. (+2/0) isn't settled: at a charge of +1, its electron might trap itself in so polar a crystal, and no distortion that would trap it was calculated. Whatever that state's energy, the charges +2 and 0 cross 1.61 eV above the valence-band top and 2.71 eV below the conduction-band bottom. The charge of 0 may not be stable at all, since the state at a charge of +1 may lie lower.", "Counting from the valence-band top, the study from r²SCAN's energies, in HSE06's gap of 3.3 eV, has (+2/0) unsettled at 0.80 eV.", "At a charge of 0, it has 4 O at 1.70 to 1.88 Å, where Ba had 12 O at 2.77 to 2.95 Å (of which 8 O are now 3.33 to 4.33 Å away), and lies 1.6 Å off the site. At a charge of +2, it has 5 O at 1.52 to 2.85 Å, where Ba had 12 O at 2.77 to 2.95 Å (of which 7 O are now 3.27 to 4.30 Å away), and lies 1.5 Å off the site, and one O atom has moved 1.5 Å off its site, and two O have formed a bond of 1.43 Å.", "The defect's own relaxation in DD-RSH-CAM gained 0.15 eV at +2 and 0.06 eV at 0."]}, "run_times": ["HSE06 single point, with a search for lower states, in our DFT code (60 atoms): 219 s on 8 vCPUs (AMD EPYC).", "HSE06 relaxation, with a search for lower states, in our DFT code, 3 runs (60 atoms): 163 to 1,640 s each on 8 vCPUs (AMD EPYC, Intel Xeon).", "HSE06 band edges of the host in our DFT code (5 atoms): 8 s on 16 vCPUs (AMD EPYC).", "HSE06 relaxation of the host's own cell in our DFT code (5 atoms): 14 s on 8 vCPUs (AMD EPYC).", "HSE06 band edges of the host in our DFT code (5 atoms): 40 s on 8 vCPUs (Intel Xeon).", "DD-RSH-CAM single point, with a search for lower states, in our DFT code (60 atoms): 339 s on 8 vCPUs (AMD EPYC).", "DD-RSH-CAM relaxation, with a search for lower states, in our DFT code, 3 runs (60 atoms): 299 to 1,478 s each on 8 vCPUs (AMD EPYC, Intel Xeon).", "DD-RSH-CAM band edges of the host in our DFT code (5 atoms): 9 s on 16 vCPUs (AMD EPYC).", "DD-RSH-CAM relaxation of the host's own cell in our DFT code (5 atoms): 21 s on 8 vCPUs (AMD EPYC).", "DD-RSH-CAM band edges of the host in our DFT code (5 atoms): 21 s on 8 vCPUs (AMD EPYC)."]}